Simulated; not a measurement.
{"film": "Mo", "face": "Mo(110)", "precursor": "MoHCp(CO)3", "co_reactants": ["O3", "H2"], "abbreviations": {"CpH": "cyclopentadiene, C5H6", "Cp": "cyclopentadienyl, C5H5"}, "about": "A calculated cycle of thermal atomic layer deposition (ALD), in growth on one face of the film itself, so it says nothing of nucleation on another material. Its values are calculated, and use a measurement only where they say so. The precursor and the process may never have been tried, and volatility wasn't calculated. * marks an adsorbed species, (g) a gas and (s) a solid. Formulas show which atoms are joined, and no multiple bonds.", "caveat": "In rev-vdW-DF2's tests of this slab with Cl, CO and an adatom, a finer k-mesh than the energies' moved an energy of adsorption by up to 0.03 eV (1.5%), a wider cell (where the site was the same) by 0.02 eV (0.8%), and more held layers by 0.02 eV (0.9%), where the percentages are of those energies' mean size. ", "series": ["Thermal ALD on Mo(110) with O3 and then H2, in which the metal's precursor changes", "Thermal ALD on Mo(110) from MoHCp(CO)3, in which the co-reactant changes", "Thermal ALD from MoHCp(CO)3 and O3 and then H2, in which the film or its face changes"], "conditions": "MoHCp(CO)3 at 10 Pa for 2 s, then O3 at 100 Pa for 10 s, then H2 at 100 Pa for 10 s, each followed by 5 s in vacuum.", "method": {"slab": "The slab was cut from the crystal at rev-vdW-DF2's lattice (a = 3.149 Å), and is 6.7 Å thick, with its lowest 50% of atoms held.", "dft": "Plane-wave PAW DFT in our DFT code. Each adsorbed fragment and each step was calculated alone on a slab about 11 to 14 Å wide. Learned potentials proposed poses and paths, and rev-vdW-DF2 gave the structures and the adsorbates' harmonic vibrations. r²SCAN+rVV10, optB88-vdW and RPBE are single points on those. optB88-vdW is close kin to rev-vdW-DF2, so their agreement shows little. RPBE has no dispersion, and can leave a molecule unbound on those structures, which acts as a false barrier to its landing, so its kinetics means little for bulky precursors.", "network": "The steps were listed by rule: the loss of each ligand, the scissions of small fragments, chosen transfers of H and of ligands, and the ways to volatile products. A step outside that list may be faster. A metal complex or silane that any of our cycles doses is taken only in the pose in which it lands, even where a step makes it on the face. Some have a form that is lower by 0.2 to about 2 eV, so such a step can be far too slow. A larger ligand breaks down only by the one or two routes that a rough search with the learned potential PET-MAD found easiest, and takes H in one order. That choice matters: for one Ru precursor, adding other cycles' carbon fragments cut the growth 7 to 600 times, and the precursor's own deposition thousands of times.", "rates": "Harmonic transition-state theory, on the adsorbates' own modes less a saddle's lowest, with those under 50 cm⁻¹ raised to that, and ideal gases with their full entropy. There's no tunnelling, and equivalent paths count once. Diffusion and a molecule's landing in its adsorbed state are assumed to have no barrier. An atom joins or leaves a solid, with no barrier, as a bare adatom. On a flat face a lone one usually lies well above the solid, so the last ligand may leave more easily at a real step or island. A metal atom can also do so with one of the face's O, as at a kink, and in a further run with one halogen. Either can give etching, which may or may not be real. Where DFT's layers of a compound film's own elements, or of Al or Zn, gather into islands, atoms also pass straight between those and the solids, which can speed etching as well as growth, though a step's values are a lone adatom's. Other atoms first have to leave theirs.", "simulation": "Our own mean-field rate equations, with 15 sites a nm² and nothing fitted to measurements, ran from the clean face for up to 100 cycles. Residues can go on building up for thousands, so even a growth that isn't marked as still changing may later fall, or stop. By-products never return, one with a metal, Si or B but no C or H leaves no faster than its vapour pressure in that functional allows (where it isn't also a reactant, and the calculated solids and 100 Pa of O2 can make it up; RPBE's is often many powers of ten above the others', and can give false etching), and the face keeps its structure. In a cycle, residues stay on top and block the face, and a solid that their chemical potentials favour is only noted. The precursor was also run by itself, on the steps that all its cycles on this face share, and once more with its metal's carbides, nitrides, oxides and phosphides free to grow and one atomic layer of the film within reach. Any carbon of its own can also become graphite, with no barrier, in a third such run, and in no other. In those three its own O, and its N except on a nitride, are crowded as its other fragments are. No other solid has a surface of its own, so the model can miss the growth of an oxide that ends a real window. The cycles ended sooner only where they repeated exactly, or were very slow to integrate. Any others are marked as still changing if their deposit varied by over 5% plus 0.005 atoms a nm² in the last 30, unless they swing. A swing's mean can depend on the time steps. Bare foreign adatoms that are under 1e-20 a site name no solid, unless the face also holds islands of them, or bare carbon chains.", "crowding": "A fragment's binding weakens as in DFT's layers of it, or of one with the same two or more atoms other than H, and steeply beyond the densest, which a small cell can make too sharp for a large ligand. Any other, and NH3, is raised by the layer's spreading pressure times its van der Waals footprint, and if it's volatile by at most its binding. Any attraction in DFT's layers is left out, unless single atoms gather into islands. A gas with a calculated vapour pressure counts as volatile above 1e-4 Pa, a sharp switch that can itself start or stop the growth. Only this cycle's own layers lend their curves, so another cycle on this face may crowd the same fragment differently. A molecule that may lie on top of the layer takes almost no room, so one that evaporates slowly can pile up past a layer. A metal complex's saddle is raised as its reactants are, and any other by the mean of its two sides. There are no hydrogen bonds between unlike species, so NH3 and H2O are hindered too much. In 5678 of our rev-vdW-DF2 calculations of a fragment or a saddle in a layer of another, made after this rule was chosen, the mean rise was 0.52 eV, and 0.80 eV by this rule, whose mean error was 0.50 eV (77% of the rises' mean size). 40% of those layers were of O, CO, Cl or F, and 75% on pure metals. A full layer can jam, since a step's products need their whole size in it, which can give a false lack of growth. Growth can be very sensitive to those sizes: making one residue 7% smaller cut one cycle's a hundredfold, and giving fragments that differ only in H their own sizes, in place of one, moved some onsets by over 200 K, in several functionals alike. The model also assumes that H crowds only H, that bare metal atoms crowd only each other, that a co-reactant's own O, N, halogen, Si, B, Al or Zn species crowd only each other (but for O beside a halide or oxide precursor), and that all the rest crowd each other. In DFT's layers those groups do crowd each other. The assumption stands in for a real layer's defects and for reactions on top of it, so the groups' amounts can add up to more than a real face holds. One further run has a single group. Where a layer was calculated in two cells, and its lone fragment binds more strongly in the wider one than in the narrower, that gain is left out, as is any smaller repulsion."}, "checks_against_measurements": ["This model missed our pass mark against published processes (70% of each outcome right, and temperatures within 50 K, better than guessing their median and 75% in order). So did an earlier version, whose cases guided its changes. It ran at its own doses, on flat faces, and is fitted to no case, but wasn't built blind to any. Growth counted, self-limited or not, at any temperature that the paper tried, unless one foreign solid stayed favoured. The figures are rev-vdW-DF2's. Its new cases are too few for a pass. Of 6 processes that grew the metal, it grew it in 3, but all of those are just old cases with one more dose. In 6 that grew an oxide or a nitride, it grew no metal, but nothing else either. For 7 precursors, its temperatures of decomposition were a mean 219 K from the published ones (42% of the absolute temperature; +162 K with its sign), or 120 K (23%; +40 K) if their carbon can become graphite, against 85 K for guessing their median. Many of the published ones are only upper bounds, and one is disputed. On the old cases, which are no test of the changes, it grew the metal in 19 of the 24 that did (RPBE in 4, and rev-vdW-DF2 in 2 if every adsorbate crowds every other), and wrongly in 3 of the 11 that didn't. It was off by 78 K (16%; +58 K) in 18 lowest reported temperatures of growth, against 47 K for guessing, and by 267 K (50%; +255 K) in 8 of decomposition, or 126 K (24%; +37 K) with graphite, against 86 K. Temperatures outside 50 to 650 °C count as those ends, and without graphite 9 of the 15 precursors didn't decompose below 650 °C. Most of the processes that grew the metal burn the ligands of Ru, Rh or Ir, and none confirms the model's growth from a chloride, or of a silicide or an aluminide.", "Against the tabulated enthalpies of 26 whole reactions of 12 precursors (halides, carbonyls and RuO₄), for each molecule of precursor, the mean absolute error was 1.57 eV (47% of the mean size) in rev-vdW-DF2, 1.59 (47%) in r²SCAN+rVV10, 1.94 (57%) in optB88-vdW and 1.76 (52%) in RPBE. Every one was too far uphill in every method, so the methods' spread doesn't show this error. VASP repeated three of them in all but RPBE, and was a further 0.05 to 0.36 eV uphill (2% to 13% of the error). In rev-vdW-DF2, 93 differences between them of over 0.3 eV (5.1 on average) were 15% off, and 95% had the right sign. So rev-vdW-DF2 missed our pass mark (0.5 eV and 15%). For 3 that burn two precursors' ligands, the mean absolute error was 5.53 eV (8.9% of the mean size) in rev-vdW-DF2, 4.46 (7.1%) in r²SCAN+rVV10, 5.67 (9.1%) in optB88-vdW and 4.88 (7.8%) in RPBE. So rev-vdW-DF2 missed our pass mark (the same).", "Against 15 barriers of small molecules on Ru, Rh, Ir and NiAl, derived from measurements (three are those of functionals that match molecular beams, one of them RPBE), the mean absolute error was 0.41 eV (46% of the mean size) in rev-vdW-DF2, 0.50 (55%) in r²SCAN+rVV10, 0.35 (39%) in optB88-vdW and 0.16 (18%) in RPBE. On average rev-vdW-DF2 put the 7 from the gas 0.56 eV (77%) too low, the 5 splittings on the surface 0.29 eV (31%) too low and the 3 recombinations 0.28 eV (22%) too high. In rev-vdW-DF2, 29 differences between them of over 0.2 eV (0.87 on average) were 58% off, and 86% had the right sign. So rev-vdW-DF2 missed our pass mark (0.2 eV and 25%, with differences under 50% off and 85% right in sign). RPBE met it. Trends between faces are barely tested. No measured case had a halogen, a precursor or a large ligand, or was on Mo or a silicide.", "Against 9 binding energies of H, O and small molecules on Ru, Rh and Ir, derived from measurements, the mean absolute error was 0.33 eV (29% of the mean size) in rev-vdW-DF2, 0.49 (43%) in r²SCAN+rVV10, 0.33 (29%) in optB88-vdW and 0.29 (25%) in RPBE. In rev-vdW-DF2, all of them were too strong. RPBE's error is mostly that of NH₃ and two alkanes, which it binds too weakly or not at all. In rev-vdW-DF2, 7 differences between them of over 0.2 eV (0.61 on average) were 25% off, and 100% had the right sign. So rev-vdW-DF2 missed our pass mark (0.2 eV and 25%, with differences under 50% off and 85% right in sign). Trends between faces are barely tested. No measured case had a halogen, a precursor or a large ligand, or was on Mo or a compound."], "this_network": {"fragments": 92, "steps": {"with a saddle": 155, "with no saddle on their lowest proposed path": 1, "with an estimated top": 9, "dropped, since a fragment of theirs falls apart by itself": 2}, "layers": 12}, "how_steps_are_given": "Each functional's list is the reaction energy and the barrier (electronic, in eV), and log10 of the rate constant per second at 200, 300 and 400 °C. All are for the bare face, and count from reactants that lie apart, so crowding changes them. A rate is the constant times each reactant's coverage, and a landing's is for one site at its dose's pressure. The bonds and the prefactor are rev-vdW-DF2's, and the prefactor goes with the electronic barrier at 300 °C. The lists of fastest steps rank only scissions, chosen transfers and desorption, and not additions or most other reverse steps, which may be faster.", "cycle": {"simulation": "rev-vdW-DF2's at 375 °C", "outcome": "self-limited growth", "its last cycle's balance for each Mo atom, to two figures, without traces but with side reactions, which an endless supply of gas can make huge": "MoHCp(CO)3(g) + 3.7e+06 O3(g) → Mo(s) + 0.27 CpH(g) + 3.6 CO2(g) + 3 CO(g) + 1.9 H2(g) + 5.5e+06 O2(g) + 0.29 H2O(g)", "route": "One closed route along that cycle's net flows, for one unit of Mo. Others run beside it, so its net reaction needn't be the balance. On balance this route takes up no H2.", "net": {"reaction": "MoHCp(CO)3(g) + 10/3 O3(g) → Mo(s) + 5 CO2(g) + 3 CO(g) + 3 H2(g)", "electronic energy, and free energy at 200, 300 and 400 °C with each gas at 1 bar, in eV": {"rev-vdW-DF2": [-21.84, -26.46, -27.33, -28.2], "r²SCAN+rVV10": [-22.93, -27.55, -28.43, -29.29], "optB88-vdW": [-22.2, -26.82, -27.69, -28.56], "RPBE": [-22.48, -27.1, -27.98, -28.85]}, "agreement": "The functionals agree on the sign at 300 °C, where they differ by up to 1.10 eV, or 4% of its mean size.", "by_other_methods": {"about": "Enthalpy at 298 K, partly from measurement. The gases and the solid's free atoms are in each method, in Gaussians, with rev-vdW-DF2's vibrations. The atoms condense by their elements' measured enthalpies of sublimation (CRC Handbook, 2000), and a compound forms from its elements in rev-vdW-DF2. It has no spin–orbit coupling, whose lowering of a heavy atom would put deposition further downhill. No rate or simulation uses it. Against the tabulated enthalpies of 12 reductions of gaseous halides and oxides by H₂, the mean absolute error was 0.46 eV (20% of the mean size) in ωB97M-V, 0.55 (23%) in ωB97M(2) and 0.35 (15%) in CCSD(T). So ωB97M-V missed our pass mark (0.5 eV and 15%). On the 26 reactions by which the slabs' methods were checked, the mean absolute error was 0.72 eV (21% of the mean size) in ωB97M-V, 0.85 (25%) in ωB97M(2) and 0.32 (9.4%) in CCSD(T). On the 3 that burn ligands, the mean absolute error was 1.68 eV (2.7% of the mean size) in ωB97M-V, 1.68 (2.7%) in ωB97M(2) and 0.32 (2.1%) in CCSD(T) (on the 1 that gave a value). No scored case had Rh or Ir.", "enthalpy_at_25_°C_eV": {"CCSD(T)": -25.48, "ωB97M-V": -26.51, "ωB97M(2)": -25.86}}}, "doses": [{"dose": "MoHCp(CO)3", "sum": "MoHCp(CO)3(g) → Mo(s) + 3 CO(g) + 3 H2(g) + 5/2 C2*", "steps": [{"step": "MoHCp(CO)3(g) → MoHCp(CO)3*", "rev-vdW-DF2": [-5.47, 0.0, 3.7, 3.7, 3.6], "r²SCAN+rVV10": [-5.98, 0.0, 3.7, 3.7, 3.6], "optB88-vdW": [-5.23, 0.0, 3.7, 3.7, 3.6], "RPBE": [-2.89, 0.0, 3.7, 3.7, 3.6]}, {"step": "MoHCp(CO)3* → MoCp(CO)3* + H*, with no saddle by assumption", "note": "Many starts of MoHCp(CO)3* fell apart as they relaxed on the learned potential PET-MAD, so the simulation lets it split and rejoin with no saddle, beside any path that has one. DFT didn't test that.", "reaction_energy_eV": {"rev-vdW-DF2": -1.09, "r²SCAN+rVV10": -1.2, "optB88-vdW": -1.07, "RPBE": -1.14}}, {"step": "MoCp(CO)3* → MoCp(CO)2* + CO*", "rev-vdW-DF2": [0.14, 0.48, 8.3, 9.2, 9.8], "r²SCAN+rVV10": [0.05, 0.49, 8.3, 9.2, 9.8], "optB88-vdW": [0.1, 0.46, 8.5, 9.4, 10.0], "RPBE": [0.01, 0.44, 8.8, 9.6, 10.2], "bonds_at_the_saddle": "Mo–C 2.69 Å", "log10_prefactor": 13.4}, {"step": "CO* → CO(g)", "times": "3", "rev-vdW-DF2": [1.97, 1.97, -4.7, -1.1, 1.4], "r²SCAN+rVV10": [2.17, 2.17, -6.7, -2.8, -0.1], "optB88-vdW": [1.91, 1.91, -4.0, -0.5, 1.8], "RPBE": [1.45, 1.45, 0.9, 3.5, 5.3], "log10_prefactor": 16.2}, {"step": "MoCp(CO)2* + H* → MoHCp(CO)2*", "rev-vdW-DF2": [0.35, 0.41, 8.5, 9.3, 9.9], "r²SCAN+rVV10": [0.42, 0.51, 7.5, 8.4, 9.1], "optB88-vdW": [0.37, 0.43, 8.3, 9.2, 9.7], "RPBE": [0.36, 0.36, 8.5, 9.3, 9.9], "bonds_at_the_saddle": "Mo–H 2.29 Å", "log10_prefactor": 12.9}, {"step": "MoHCp(CO)2* → MoHCp(CO)* + CO*", "rev-vdW-DF2": [0.32, 0.45, 8.3, 9.2, 9.7], "r²SCAN+rVV10": [0.26, 0.45, 8.3, 9.2, 9.8], "optB88-vdW": [0.24, 0.41, 8.7, 9.5, 10.0], "RPBE": [0.06, 0.41, 8.8, 9.5, 10.1], "bonds_at_the_saddle": "Mo–C 2.60 Å", "log10_prefactor": 13.1}, {"step": "MoHCp(CO)* → MoH(Cp)* + CO*", "note": "Its top isn't a converged saddle, but is held where a learned potential's was. In DFT further bonds parted beyond its top.", "rev-vdW-DF2": [0.61, 0.95, 3.4, 5.2, 6.4], "r²SCAN+rVV10": [0.66, 0.96, 3.2, 5.0, 6.3], "optB88-vdW": [0.7, 0.91, 3.9, 5.6, 6.7], "RPBE": [1.02, 1.02, 3.6, 5.4, 6.6], "log10_prefactor": 13.5}, {"step": "MoH(Cp)* → Mo(Cp)* + H*", "rev-vdW-DF2": [0.06, 0.33, 9.8, 10.4, 10.8], "r²SCAN+rVV10": [0.04, 0.34, 9.7, 10.3, 10.7], "optB88-vdW": [0.07, 0.36, 9.4, 10.1, 10.5], "RPBE": [0.06, 0.35, 9.6, 10.2, 10.6], "bonds_at_the_saddle": "Mo–H 2.90 Å", "log10_prefactor": 13.3}, {"step": "Mo(Cp)* → Mo* + (Cp)*", "rev-vdW-DF2": [-0.03, 0.15, 11.0, 11.3, 11.5], "r²SCAN+rVV10": [-0.05, 0.18, 10.7, 11.1, 11.3], "optB88-vdW": [-0.07, 0.11, 11.4, 11.7, 11.9], "RPBE": [-0.12, 0.11, 11.4, 11.6, 11.8], "bonds_at_the_saddle": "Mo–C 3.27 Å", "log10_prefactor": 12.6}, {"step": "(Cp)* → CHCHCHCHCH*", "rev-vdW-DF2": [-0.53, 0.63, 6.7, 7.8, 8.6], "r²SCAN+rVV10": [-0.61, 0.65, 6.6, 7.7, 8.5], "optB88-vdW": [-0.52, 0.66, 6.4, 7.6, 8.4], "RPBE": [-0.46, 0.69, 6.2, 7.4, 8.2], "bonds_at_the_saddle": "C–C 2.00 Å", "log10_prefactor": 13.4}, {"step": "CHCHCHCHCH* → CHCHCCHCH* + H*", "rev-vdW-DF2": [-0.44, 0.43, 10.5, 11.0, 11.4], "r²SCAN+rVV10": [-0.53, 0.4, 10.7, 11.2, 11.6], "optB88-vdW": [-0.42, 0.48, 9.9, 10.5, 11.0], "RPBE": [-0.38, 0.49, 9.8, 10.5, 10.9], "bonds_at_the_saddle": "C–H 1.54 Å", "log10_prefactor": 14.8}, {"step": "CHCHCCHCH* → CHCHC* + C2H2*", "rev-vdW-DF2": [-0.74, 0.59, 7.0, 8.1, 8.9], "r²SCAN+rVV10": [-0.89, 0.61, 6.8, 7.9, 8.7], "optB88-vdW": [-0.68, 0.65, 6.4, 7.6, 8.4], "RPBE": [-0.75, 0.61, 6.9, 8.0, 8.8], "bonds_at_the_saddle": "C–C 1.98 Å", "log10_prefactor": 13.3}, {"step": "CHCHC* → CHC* + CH*", "rev-vdW-DF2": [-0.91, 0.38, 9.2, 9.9, 10.3], "r²SCAN+rVV10": [-1.03, 0.37, 9.4, 10.0, 10.4], "optB88-vdW": [-0.91, 0.4, 9.0, 9.7, 10.2], "RPBE": [-0.94, 0.39, 9.2, 9.8, 10.3], "bonds_at_the_saddle": "C–C 1.86 Å", "log10_prefactor": 13.2}, {"step": "C2H2* → CHC* + H*", "rev-vdW-DF2": [-0.03, 1.07, 3.5, 5.3, 6.5], "r²SCAN+rVV10": [-0.08, 1.12, 3.0, 4.8, 6.1], "optB88-vdW": [-0.01, 1.1, 3.2, 5.0, 6.3], "RPBE": [0.01, 1.12, 3.0, 4.9, 6.2], "bonds_at_the_saddle": "C–H 1.69 Å", "log10_prefactor": 14.7}, {"step": "CHC* → C2* + H*", "times": "2", "rev-vdW-DF2": [-0.15, 1.0, 3.8, 5.5, 6.6], "r²SCAN+rVV10": [-0.21, 1.02, 3.6, 5.3, 6.5], "optB88-vdW": [-0.14, 1.05, 3.3, 5.1, 6.3], "RPBE": [-0.1, 1.05, 3.3, 5.0, 6.3], "bonds_at_the_saddle": "C–H 1.39 Å", "log10_prefactor": 14.3}, {"step": "CH* → C* + H*", "rev-vdW-DF2": [-0.01, 1.11, 2.3, 4.2, 5.5], "r²SCAN+rVV10": [-0.03, 1.18, 1.5, 3.5, 4.9], "optB88-vdW": [0.04, 1.17, 1.6, 3.6, 5.0], "RPBE": [0.16, 1.24, 0.9, 3.0, 4.5], "bonds_at_the_saddle": "C–H 1.53 Å", "log10_prefactor": 13.9}, {"step": "2 C* → C2*", "times": "1/2", "rev-vdW-DF2": [-0.13, 1.65, -4.3, -1.3, 0.9], "r²SCAN+rVV10": [-0.1, 1.72, -5.0, -1.9, 0.4], "optB88-vdW": [-0.21, 1.57, -3.5, -0.6, 1.4], "RPBE": [-0.35, 1.39, -1.5, 1.1, 2.8], "bonds_at_the_saddle": "C–C 2.06 Å", "log10_prefactor": 13.2}, {"step": "2 H* → H2*, with no saddle by assumption", "times": "3", "note": "Many starts of H2* fell apart as they relaxed on the learned potential PET-MAD, so the simulation lets it split and rejoin with no saddle, beside any path that has one. DFT didn't test that.", "reaction_energy_eV": {"rev-vdW-DF2": 1.01, "r²SCAN+rVV10": 1.13, "optB88-vdW": 0.99, "RPBE": 0.95}}, {"step": "H2* → H2(g)", "times": "3", "rev-vdW-DF2": [0.4, 0.4, 10.5, 11.1, 11.6], "r²SCAN+rVV10": [0.49, 0.49, 9.5, 10.3, 10.9], "optB88-vdW": [0.35, 0.35, 11.0, 11.6, 11.9], "RPBE": [0.21, 0.21, 12.6, 12.8, 13.0], "log10_prefactor": 14.7}, {"step": "Mo* → Mo(s)", "reaction_energy_eV": {"rev-vdW-DF2": -1.12, "r²SCAN+rVV10": -1.18, "optB88-vdW": -1.03, "RPBE": -0.99}}]}, {"dose": "O3", "sum": "10/3 O3(g) + 5/2 C2* → 5 CO2(g)", "steps": [{"step": "O3(g) → 3 O*", "times": "10/3", "note": "No minimum was found for O3*, whose pieces stand for it.", "rev-vdW-DF2": [-14.06, 0.0, 5.1, 5.0, 5.0], "r²SCAN+rVV10": [-15.0, 0.0, 5.1, 5.0, 5.0], "optB88-vdW": [-14.25, 0.0, 5.1, 5.0, 5.0], "RPBE": [-12.78, 0.0, 5.1, 5.0, 5.0]}, {"step": "C2* + O* → CCO*", "times": "5/2", "rev-vdW-DF2": [2.17, 2.7, -15.2, -10.2, -6.7], "r²SCAN+rVV10": [2.36, 2.87, -17.0, -11.7, -8.0], "optB88-vdW": [2.22, 2.74, -15.7, -10.6, -7.0], "RPBE": [1.98, 2.7, -15.2, -10.2, -6.7], "bonds_at_the_saddle": "C–O 1.58 Å", "log10_prefactor": 13.5}, {"step": "CCO* → CO* + C*", "times": "5/2", "rev-vdW-DF2": [-0.3, 0.84, 4.9, 6.4, 7.5], "r²SCAN+rVV10": [-0.37, 0.89, 4.4, 6.1, 7.2], "optB88-vdW": [-0.3, 0.79, 5.4, 6.9, 7.9], "RPBE": [-0.23, 0.64, 7.0, 8.2, 9.1], "bonds_at_the_saddle": "C–C 1.78 Å", "log10_prefactor": 13.9}, {"step": "C* + O* → CO*", "times": "5/2", "rev-vdW-DF2": [1.73, 2.56, -13.8, -9.0, -5.7], "r²SCAN+rVV10": [1.88, 2.79, -16.1, -11.0, -7.4], "optB88-vdW": [1.71, 2.54, -13.5, -8.8, -5.5], "RPBE": [1.4, 2.42, -12.3, -7.8, -4.7], "bonds_at_the_saddle": "C–O 1.88 Å", "log10_prefactor": 13.5}, {"step": "CO* + O* → CO2*", "times": "5", "rev-vdW-DF2": [1.47, 1.74, -5.9, -2.7, -0.4], "r²SCAN+rVV10": [1.56, 1.86, -7.2, -3.8, -1.3], "optB88-vdW": [1.51, 1.76, -6.1, -2.8, -0.5], "RPBE": [1.58, 1.77, -6.2, -2.9, -0.6], "bonds_at_the_saddle": "C–O 1.66 Å", "log10_prefactor": 12.6}, {"step": "CO2* → CO2(g)", "times": "5", "rev-vdW-DF2": [1.55, 1.55, 0.1, 3.0, 5.0], "r²SCAN+rVV10": [1.77, 1.77, -2.2, 1.0, 3.3], "optB88-vdW": [1.54, 1.54, 0.2, 3.1, 5.1], "RPBE": [0.58, 0.58, 10.5, 11.6, 12.3], "log10_prefactor": 16.7}]}]}, "competing_reactions": {"fastest_steps_of_each_reactant_and_ligand": {"MoHCp(CO)3*": [{"step": "MoHCp(CO)3* → MoCp(CO)3* + H*", "rev-vdW-DF2": [-1.09, 0.01, 13.0, 13.1, 13.1], "r²SCAN+rVV10": [-1.2, 0.01, 13.0, 13.1, 13.1], "optB88-vdW": [-1.07, 0.01, 13.0, 13.1, 13.1], "RPBE": [-1.14, 0.01, 13.0, 13.1, 13.1], "bonds_at_the_saddle": "Mo–H 2.08 Å", "log10_prefactor": 13.1}, {"step": "MoHCp(CO)3* → MoHCp(CO)2* + CO*", "rev-vdW-DF2": [-0.61, 0.03, 12.3, 12.3, 12.4], "r²SCAN+rVV10": [-0.73, 0.01, 12.5, 12.5, 12.5], "optB88-vdW": [-0.61, 0.02, 12.4, 12.5, 12.5], "RPBE": [-0.77, 0.01, 12.5, 12.5, 12.5], "bonds_at_the_saddle": "Mo–C 2.45 Å", "log10_prefactor": 12.6}, {"step": "MoHCp(CO)3* → MoH(cyclo[CCHCHCHCH])(CO)3* + H*", "rev-vdW-DF2": [-0.04, 1.72, -2.4, 0.5, 2.5], "r²SCAN+rVV10": [-0.1, 1.82, -3.5, -0.4, 1.8], "optB88-vdW": [0.06, 1.82, -3.4, -0.3, 1.8], "RPBE": [0.2, 2.03, -5.7, -2.2, 0.2], "bonds_at_the_saddle": "C–H 1.54 Å", "log10_prefactor": 15.6}, {"step": "MoHCp(CO)3* → MoHCp(CO)3(g)", "rev-vdW-DF2": [5.47, 5.47, -38.0, -27.7, -20.6], "r²SCAN+rVV10": [5.98, 5.98, -43.4, -32.2, -24.4], "optB88-vdW": [5.23, 5.23, -35.4, -25.6, -18.8], "RPBE": [2.89, 2.89, -10.5, -5.0, -1.2], "log10_prefactor": 20.4}], "H2*": [{"step": "H2* → 2 H*", "rev-vdW-DF2": [-1.01, 0.07, 12.9, 12.9, 13.0], "r²SCAN+rVV10": [-1.13, 0.05, 13.0, 13.1, 13.1], "optB88-vdW": [-0.99, 0.09, 12.7, 12.8, 12.8], "RPBE": [-0.95, 0.07, 12.9, 12.9, 12.9], "bonds_at_the_saddle": "H–H 1.02 Å", "log10_prefactor": 13.5}, {"step": "H2* → H2(g)", "values": "as above"}], "(Cp)*": [{"step": "(Cp)* → CHCHCHCHCH*", "values": "as above"}, {"step": "(Cp)* → cyclo[CCHCHCHCH]* + H*", "rev-vdW-DF2": [-0.31, 0.75, 6.2, 7.3, 8.2], "r²SCAN+rVV10": [-0.41, 0.75, 6.2, 7.4, 8.2], "optB88-vdW": [-0.29, 0.8, 5.7, 6.9, 7.8], "RPBE": [-0.27, 0.78, 5.9, 7.1, 8.0], "bonds_at_the_saddle": "C–H 1.51 Å", "log10_prefactor": 14.0}, {"step": "(Cp)* + O* → cyclo[CCHCHCHCH]* + OH*", "rev-vdW-DF2": [0.81, 1.51, -2.2, 0.4, 2.3], "r²SCAN+rVV10": [0.76, 1.51, -2.2, 0.4, 2.3], "optB88-vdW": [0.82, 1.55, -2.6, 0.1, 2.0], "RPBE": [0.83, 1.5, -2.1, 0.5, 2.4], "bonds_at_the_saddle": "C–H 1.58 Å, H–O 1.16 Å", "log10_prefactor": 13.7}], "CO*": [{"step": "CO* → C* + O*", "rev-vdW-DF2": [-1.73, 0.83, 3.9, 5.4, 6.4], "r²SCAN+rVV10": [-1.88, 0.9, 3.1, 4.7, 5.8], "optB88-vdW": [-1.71, 0.82, 4.0, 5.4, 6.4], "RPBE": [-1.4, 1.03, 1.8, 3.6, 4.9], "bonds_at_the_saddle": "C–O 1.88 Å", "log10_prefactor": 12.7}, {"step": "CO* → CO(g)", "values": "as above"}]}, "the_precursor_alone": {"about": "One dose and purge of the precursor on the clean face at 400 °C, in rev-vdW-DF2's simulation.", "gases_given_off_less_taken_up_per_nm2": {"CO(g)": 8.3, "H2(g)": 7.2, "MoHCp(CO)3(g)": -3.1, "CpH(g)": 0.72, "C2H2(g)": 0.03}, "left_on_each_nm2": {"C2*": 6.2, "O*": 1.1, "C*": 0.82}, "one_of_its_routes": "MoHCp(CO)3(g) → Mo(s) + CpH(g) + 3 CO(g)", "steps": [{"step": "MoHCp(CO)3(g) → MoHCp(CO)3*", "values": "as above"}, {"step": "MoHCp(CO)3* → MoCp(CO)3* + H*, with no saddle by assumption", "values": "as above"}, {"step": "MoCp(CO)3* → MoCp(CO)2* + CO*", "values": "as above"}, {"step": "MoCp(CO)2* + H* → MoHCp(CO)2*", "values": "as above"}, {"step": "MoHCp(CO)2* → MoHCp(CO)* + CO*", "values": "as above"}, {"step": "MoHCp(CO)* → MoH(Cp)* + CO*", "values": "as above"}, {"step": "MoH(Cp)* → Mo(Cp)* + H*", "values": "as above"}, {"step": "Mo(Cp)* → Mo* + (Cp)*", "values": "as above"}, {"step": "(Cp)* + H* → CpH*", "rev-vdW-DF2": [0.68, 0.93, 3.5, 5.2, 6.4], "r²SCAN+rVV10": [0.73, 0.98, 2.9, 4.7, 6.0], "optB88-vdW": [0.66, 0.98, 3.0, 4.7, 6.0], "RPBE": [0.63, 0.95, 3.3, 5.0, 6.2], "bonds_at_the_saddle": "C–H 1.48 Å", "log10_prefactor": 13.3}, {"step": "CpH* → CpH(g)", "rev-vdW-DF2": [2.52, 2.52, -8.9, -4.2, -0.9], "r²SCAN+rVV10": [2.81, 2.81, -12.0, -6.7, -3.1], "optB88-vdW": [2.36, 2.36, -7.2, -2.8, 0.3], "RPBE": [1.12, 1.12, 6.1, 8.1, 9.6], "log10_prefactor": 18.0}, {"step": "CO* → CO(g)", "times": "3", "values": "as above"}, {"step": "Mo* → Mo(s)", "values": "as above"}]}, "by_thermodynamics": {"about": "Each reactant's most favourable overall reaction by itself or with the film, whatever its rate, among the calculated solids and this network's gases, by rev-vdW-DF2's free energy at 300 °C.", "MoHCp(CO)3": {"reaction": "33/2 Mo(s) + MoHCp(CO)3(g) → 8 Mo2C(s) + 3/2 MoO2(s) + 3 H2(g)", "electronic energy, and free energy at 200, 300 and 400 °C with each gas at 1 bar, in eV": {"rev-vdW-DF2": [-9.75, -10.88, -10.96, -11.05], "r²SCAN+rVV10": [-9.44, -10.58, -10.65, -10.75], "optB88-vdW": [-9.63, -10.77, -10.84, -10.93], "RPBE": [-5.79, -6.93, -7.0, -7.09]}, "agreement": "The functionals agree on the sign at 300 °C, where they differ by up to 3.96 eV, or 40% of its mean size."}, "O3": {"reaction": "3/2 Mo(s) + O3(g) → 3/2 MoO2(s)", "electronic energy, and free energy at 200, 300 and 400 °C with each gas at 1 bar, in eV": {"rev-vdW-DF2": [-10.72, -9.65, -9.43, -9.23], "r²SCAN+rVV10": [-11.53, -10.45, -10.24, -10.03], "optB88-vdW": [-11.21, -10.13, -9.92, -9.71], "RPBE": [-9.26, -8.18, -7.97, -7.76]}, "agreement": "The functionals agree on the sign at 300 °C, where they differ by up to 2.27 eV, or 24% of its mean size."}, "H2": "none"}, "decomposition_in_the_gas": {"method": "Single points in Gaussian bases in our DFT code, on PBE0-D3(BJ) structures, for the single steps that a search with the learned potential OrbMol-v2 found likeliest. Saddles have transition-state theory's rates, and bonds that break without one a ceiling, from rejoining at every collision. The rates are for 10 Pa of the vapour in 100 Pa of N2, and are forward ones alone, so less is lost where the products rejoin. Surfaces, chains and routes of several steps aren't counted, and can be far faster. Against 5 measured rates of silanes' and aluminium alkyls' eliminations at high pressure, the rates were off by a mean factor of 18.1 in ωB97M-V, 19.8 in PBE0-D3(BJ) and 86.0 in r²SCAN-D4. As free-energy barriers, in ωB97M-V, 8 differences between them of over 0.2 eV (0.68 on average) were 29% off, and 100% had the right sign. So ωB97M-V missed our pass mark (tenfold, with differences under 50% off and 85% right in sign). No transition metal's rate was checked, nor the slowing at low pressure. These rates aren't in the simulation.", "MoHCp(CO)3": {"fastest_at_400_°C": "MoHCp(CO)3 → MoHCp(CO)2 + CO", "log10 of a ceiling on the calculated channels' forward rate per second at 200, 300 and 400 °C": {"ωB97M-V": [-4.3, -0.5, 2.2], "PBE0-D3(BJ)": [-7.6, -3.2, -0.1], "r²SCAN-D4": [-8.1, -3.6, -0.4], "ωB97M(2)": [-6.0, -1.8, 1.1], "CCSD(T)": [-5.2, -1.2, 1.6]}}, "O3": {"fastest_at_400_°C": "O3 → O2 + O", "log10 of a ceiling on the calculated channels' forward rate per second at 200, 300 and 400 °C": {"ωB97M-V": [0.5, 1.8, 2.7], "PBE0-D3(BJ)": [0.5, 1.8, 2.7], "r²SCAN-D4": [-1.4, 0.2, 1.4], "ωB97M(2)": [0.3, 1.6, 2.5], "CCSD(T)": [-1.6, 0.1, 1.3]}}, "H2": {"fastest_at_400_°C": "H2 → 2 H", "log10 of a ceiling on the calculated channels' forward rate per second at 200, 300 and 400 °C": {"ωB97M-V": [-39.8, -31.6, -25.8], "PBE0-D3(BJ)": [-38.0, -30.1, -24.5], "r²SCAN-D4": [-39.4, -31.3, -25.6], "ωB97M(2)": [-39.8, -31.6, -25.8], "CCSD(T)": [-40.2, -31.9, -26.1]}}}}, "simulated_growth": {"about": "Simulated every 25 °C. Growth is the metal's atoms a nm² in the last cycle, and counts from 0.15. It's unlimited, as in chemical vapour deposition, if it's over 30 or if a dose of the precursor by itself still deposits over a quarter as much after 200 to 1,900 s of it, on the shared steps, which lack any traps or routes that this cycle's add. That deposit may then still be changing, by tenfold or more. What one reactant deposits otherwise is named at about that share, and etching is a net loss of the metal. Such rates assume an endless supply of gas. Self-limited growth needn't be saturated, since the cycle may clear the residues that stop a reactant by itself. A window is where growth is self-limited, the metal's share of the deposit is within 9 at.% of the film's, the precursor doesn't go on depositing with its residues, and no foreign solid is named. One is named only if it's favoured at the end of every dose (in unlimited growth, of the precursor's), among the elements and the incomplete set of compounds, nearly all binary, that were calculated. The face also has to hold over one atom a nm² of each of its foreign elements, even if only in whole ligands, so a solid may be favoured within a window too. Of several, the one that gains most for each of its atoms is named, though another may be more stable. Where the cycles swing, and no solid passes that test in all of them, one that passes it in over half of them is named. Wherever growth passed those tests as self-limited, up to five cycles were also run with the precursor's dose 100 times as long, and likewise with that of any co-reactant with Al or Zn. The precursor's part of a deposit is its metal, and that co-reactant's is all the rest. Unless that part was then under 4.5 atoms a nm², or under 7.5 times the usual growth, whole runs followed with the dose 10 and 100 times as long, and one that swings gives its mean. A rise from one length to the next is steep if each usual dose's length adds over 0.15 atoms a nm², and over a quarter of the usual growth. Growth doesn't count as self-limited where that part passes 45 atoms a nm² (80 for the precursor on a metal, with a co-reactant of Si or B, or with one of Al or Zn where the precursor alone deposits under 0.15) with or after a steep rise, even if it then levels off. Where the hundredfold dose gave under 45, but over 13.5 and over 22.5 times the usual growth, a dose 1,000 times as long was run too, which counts only if its own rise is steep. All those runs start from the clean face, which a longer dose can poison sooner, so a rise can be missed. The amounts are given up to 400 °C, and not for the further runs. All four functionals put every checked deposition from a halide, a carbonyl or RuO4 too far uphill, by about half of its enthalpy's mean size, so a lack of growth, or etching, may be false even where they agree.", "doubt": "The precursor's carbon has no sink in the model's main runs, so any that stays shuts the face, and limits the growth by assumption. A lack of deposition by the precursor alone, or a window's upper end, is therefore no sign that it's stable. In the other limit, if its carbon can also become graphite with no barrier, which may be too easy, the precursor alone first goes on depositing at 250 °C in rev-vdW-DF2. Only bare C atoms and chains become graphite, so any other fragments can jam the face, and delay that by over 100 K. Growth counts as self-limited at 250 to 650 °C in RPBE, though it's unlimited at a lower temperature. Only thresholds tell the two apart, so it may still rise in step with the dose. At 250 °C in r²SCAN+rVV10 the cycles don't settle, but swing, and their mean is given. Such swings need the model's uniform layer, and may not be real. Near or below the simulated amounts of O*, DFT's layers rebuild the face or react, so their saturation is unsure, and a real face may go on reacting. Whether rev-vdW-DF2 has a window rests on which adsorbates are assumed to crowd each other.", "rev-vdW-DF2": {"outcomes": {"50 to 200 °C": "no growth of Mo, with solid MoO2 favoured", "225 to 325 °C": "self-limited growth, with solid MoO2 favoured", "350 to 650 °C": "self-limited growth"}, "°C": [100, 150, 200, 250, 300, 350, 400], "Mo in a cycle": [0, 0, 0, 2.6, 5.7, 4.4, 3.8], "Mo from the precursor alone, with no sink for its carbon": [0, 0, 0.027, 0, 0, 0, 0], "Mo from the precursor alone, if its residues can form solids, and its carbon graphite, with no barrier": [0, 0, 0.021, 0.62, 7.1, 100, 1000], "earlier_cycles_that_did_grow_where_the_last_doesn't,_if_ten_or_more": {"75 °C": 22}, "C left in broken ligands by its first dose": [0, 0.014, 0.25, 3.3, 14, 14, 13], "at_200_°C_where_the_cycles_give_no_growth": {"left_on_each_nm2": {"O*": 16, "MoO(Cp)*": 2.5, "H*": 0.67}, "most_limiting_step": "H* + O* → OH*, in the dose and purge of H2. Its barrier on the bare face is 1.76 eV. Made ten times faster both ways, it raises the growth a few cycles later from 0.0011 to 0.5, the most of 35 tried that pile up no residue. Over the last 20 of 200 more cycles the mean growth is 0.48 with that haste, and 0.0011 without."}}, "r²SCAN+rVV10": {"outcomes": {"50 to 225 °C": "no growth of Mo, with solid MoO2 favoured", "250 to 375 °C": "self-limited growth, with solid MoO2 favoured", "400 to 650 °C": "self-limited growth"}, "°C": [100, 150, 200, 250, 300, 350, 400], "Mo in a cycle": [0, 0, 0, 2.3, 4.3, 6.5, 4.9], "Mo from the precursor alone, with no sink for its carbon": [0, 0, 0.0055, 0.027, 0, 0, 0], "Mo from the precursor alone, if its residues can form solids, and its carbon graphite, with no barrier": [0, 0, 0.0053, 0.14, 2.5, 32, 400], "earlier_cycles_that_did_grow_where_the_last_doesn't,_if_ten_or_more": {"100 °C": 35}, "where_the_layer_swings_from_cycle_to_cycle_so_that_the_last_ones'_mean_is_given": "250 °C", "C left in broken ligands by its first dose": [0, 0, 0.047, 0.86, 11, 14, 13], "at_225_°C_where_the_cycles_give_no_growth": {"left_on_each_nm2": {"O*": 16, "H*": 5.8, "MoO(Cp)*": 2.4}, "most_limiting_step": "H* + O* → OH*, in the dose and purge of H2. Its barrier on the bare face is 1.86 eV. Made ten times faster both ways, it raises the growth a few cycles later from 0.034 to 1.1, the most of 28 tried that pile up no residue. Over the last 20 of 200 more cycles the mean growth is 1.1 with that haste, and 0.034 without."}}, "optB88-vdW": {"outcomes": {"50 to 200 °C": "no growth of Mo, with solid MoO2 favoured", "225 to 350 °C": "self-limited growth, with solid MoO2 favoured", "375 to 650 °C": "self-limited growth"}, "°C": [100, 150, 200, 250, 300, 350, 400], "Mo in a cycle": [0, 0, 0, 5.4, 5.5, 4.2, 3.6], "Mo from the precursor alone, with no sink for its carbon": [0, 0, 0.0061, 0, 0, 0, 0], "Mo from the precursor alone, if its residues can form solids, and its carbon graphite, with no barrier": [0, 0, 0.14, 3.4, 30, 79, 420], "C left in broken ligands by its first dose": [0, 0.023, 0.58, 13, 14, 14, 13], "at_200_°C_where_the_cycles_give_no_growth": {"left_on_each_nm2": {"O*": 16, "MoO(Cp)*": 2.5, "H*": 0.16}, "most_limiting_step": "Mo(Cp)* → Mo* + (Cp)*, in the dose and purge of H2. Its barrier on the bare face is 0.11 eV. Made ten times faster both ways, it raises the growth a few cycles later from 0.0005 to 0.0017, the most of 29 tried that pile up no residue. Over the last 20 of 200 more cycles the mean growth is 0.0017 with that haste, and 0.00049 without. It makes a bare adatom, which real growth may not need."}}, "RPBE": {"outcomes": {"50 to 175 °C": "no growth of Mo, with solid Mo4O11 favoured", "200 °C": "self-limited growth, with solid Mo4O11 favoured", "225 °C": "unlimited growth, with solid C favoured", "250 to 300 °C": "self-limited growth, with solid Mo4O11 favoured", "325 to 650 °C": "self-limited growth"}, "°C": [100, 150, 200, 250, 300, 350, 400], "Mo in a cycle": [0, 0, 12, 20, 6.3, 3.7, 3.1], "Mo from the precursor alone, with no sink for its carbon": [0, 0.011, 0.01, 0, 0, 0, 0], "the same if its residues can form solids": [0, 0.018, 0.018, 0.36, 1.2, 0, 0.0056], "Mo from the precursor alone, if its residues can form solids, and its carbon graphite, with no barrier": [0, 0.35, 10, 170, 1000, 7200, 26000], "earlier_cycles_that_did_grow_where_the_last_doesn't,_if_ten_or_more": {"175 °C": 13}, "C left in broken ligands by its first dose": [0, 0.94, 12, 14, 14, 14, 14], "at_175_°C_where_the_cycles_give_no_growth": {"left_on_each_nm2": {"O*": 14, "MoO(Cp)*": 2.4}, "most_limiting_step": "H* + O* → OH*, in the dose and purge of H2. Its barrier on the bare face is 1.74 eV. Made ten times faster both ways, it raises the growth a few cycles later from 3.2e-05 to 0.055, the most of 17 tried that pile up no residue. Over the last 20 of 200 more cycles the mean growth is 0.068 with that haste, and 3.2e-05 without."}}, "rev-vdW-DF2, if every adsorbate crowds every other": {"50 to 100 °C": "no growth of Mo, with solid MoO2 favoured", "125 to 275 °C": "no growth of Mo, with solid C favoured", "300 to 650 °C": "no growth of Mo, with solid MoO2 favoured"}}, "one_simulated_cycle": {"about": "Cycle 3 of rev-vdW-DF2's simulation at 375 °C, on each nm². Only the largest amounts are given.", "doses": [{"dose": "MoHCp(CO)3", "gases_given_off_less_taken_up": {"CO(g)": 12, "H2(g)": 8.6, "MoHCp(CO)3(g)": -4.0, "CpH(g)": 1.1, "CO2(g)": 0.017, "C2H2(g)": 0.0077}, "left_after_its_purge": {"O*": 14, "C2*": 6.5, "C*": 0.76, "CCHCHCC*": 0.2}}, {"dose": "O3", "gases_given_off_less_taken_up": {"O2(g)": 22000000, "O3(g)": -15000000, "CO2(g)": 14, "CO(g)": 0.2, "H2(g)": 0.2}, "left_after_its_purge": {"O*": 16}}, {"dose": "H2", "gases_given_off_less_taken_up": {"H2(g)": -1.2, "H2O(g)": 1.2}, "left_after_its_purge": {"O*": 14}}]}, "simulated_window_up_to_400_°C": {"rev-vdW-DF2": "350 to 400 °C", "r²SCAN+rVV10": "400 °C", "optB88-vdW": "375 to 400 °C", "RPBE": "325 to 400 °C", "agreement": "All have one, and share 400 °C.", "rev-vdW-DF2, if every adsorbate crowds every other": "none", "what the precursor's own deposition leaves of each window if its carbon can also become graphite with no barrier": {"rev-vdW-DF2": "none", "r²SCAN+rVV10": "none", "optB88-vdW": "none", "RPBE": "none"}, "caveat": "Within rev-vdW-DF2's window, a long dose of the precursor by itself favours solid C. It might go on decomposing on that solid, which the model can't show, so a real window may end far lower.", "solids_within_a_cycle": "At 375 °C rev-vdW-DF2 favours solid C after MoHCp(CO)3, by 1.28 eV an atom; and MoO2 after O3, by 1.67 eV an atom; and MoO2 after H2, by 0.14 eV an atom. The model keeps such atoms on top, for another dose to remove, so a real film may be less pure, or that solid.", "self-limited growth, without the window's other conditions": {"rev-vdW-DF2": "225 to 400 °C", "r²SCAN+rVV10": "250 to 400 °C", "optB88-vdW": "225 to 400 °C", "RPBE": "200 and 250 to 400 °C"}}}